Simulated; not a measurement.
{"formula": "Na2ThP2", "space_group": "P-3m1", "property": "band gap", "method": {"name": "HSE06, without phonons or spin–orbit coupling, but for the values that name the coupling", "program": "dft", "known_error": "In our tests on 150 semiconductors to which it gave 1 to 4 eV, HSE06 missed the measured gap by 0.3 eV on average, and was up to about 1 eV too narrow in ionic ones."}, "notes": ["HSE06's band edges were sought on its k-mesh, at points where the ground state's bands lie at or near their edges, and where its own levels pointed to a narrower gap. So a place that symmetry doesn't fix is usually taken from those bands, and is only rough.", "The change that spin–orbit coupling makes to the gap is from HSE06 made self-consistent with it.", "Coordinates of k are in the reciprocal axes of the conventional cell."], "structure": {"cell": {"a": 4.385, "c": 7.376}, "sites": [["Na", "2d", "1/3", "2/3", 0.3791], ["Th", "1a", 0, 0, 0], ["P", "2d", "1/3", "2/3", 0.7943]], "relaxed_in": "r²SCAN", "starting_structure": "a calculated one from the Open Quantum Materials Database"}, "values": {"band_gap_eV": 1.98, "gap_type": "indirect", "valence_top_at": "near k = (0.13, 0.13, 0)", "conduction_bottom_at": "near k = (0, 0.36, 0.44)", "least_direct_gap_eV": 2.25, "least_direct_gap_at": "near k = (0.33, 0, 0.42)", "band_gap_with_spin_orbit_eV": 1.94, "least_direct_gap_with_spin_orbit_eV": 2.2}, "ground_state": {"method": "r²SCAN", "program": "dft", "energy_above_hull_meV_per_atom": 0, "band_gap_eV": 1.73, "band_gap_with_spin_orbit_eV": 1.72, "magnetic_order": "none"}, "run_times": {"this_property": ["HSE06 single point with band energies, 2 runs (5 atoms): 8 s (36 k-points, bands at 3 k-points) and 9 s (81 k-points, bands at 6 k-points) on 16 vCPUs (Intel Xeon).", "HSE06+SOC single point with band energies (5 atoms, 36 k-points, bands at 3 k-points): 18 s on 16 vCPUs (AMD EPYC).", "Together these used 9.3 vCPU-minutes."]}}